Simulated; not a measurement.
{"formula": "YCo4Si2", "space_group": "P4_2/mnm", "property": "relaxed structure and formation energy", "method": {"name": "r²SCAN", "program": "dft", "known_error": "On magnetic metals in our tests, it missed measured formation enthalpies by 0.08 eV per atom and volumes by 2% on average. Its competing phases and elements may have used any of our builds. Put on one zero, their energies agreed within 0.13 meV per atom in nine of ten, but about one magnetic run in fifty ended in another state."}, "notes": ["A learned potential took the relaxation's first steps, and DFT finished it. No distortion of lower symmetry was looked for, except any that an order of spins or orbitals brings, so the crystal may be unstable against one.", "The hull is built from a list of measured and predicted phases of these elements, in the same method. Most of those were relaxed by a learned potential and then loosely by DFT, which in a few left the potential's cell as it was.", "In our tests the cohesive energies of 22 transition metals missed by 0.4 eV per atom on average, and a compound carries its elements' errors in proportion.", "The states at the Fermi level are averaged over about 0.1 eV.", "The formation energy is relative to hcp Y (ferromagnetic in r²SCAN, unlike the real metal; the moments lower that metal by about 40 meV per Y atom), ferromagnetic fcc Co (lower in r²SCAN than its usual form) and diamond Si.", "Our list of phases has no other structure of this formula, so none was compared.", "r²SCAN puts the magnetic metals Cr, Fe and Co too low in energy beside many of their compounds, so one that has been made can seem unstable, most of all where that element is among its competing phases. In our tests, the formation energies of CoSb, Co₂P, Zr₂Co, HfCo₂, FeGe, FeSi and Cr₃Si lay about 0.1 to 0.2 eV per atom above measured ones, but those of Pt's alloys with Cr or Fe (CrPt₃, FePt, FePt₃ and Fe₃Pt) lay about as far below.", "r²SCAN can give a metal moments that are too large, or that the real one lacks, and can choose the wrong order."], "caution": "Some of these results are doubtful; see the notes after them.", "values": {"formation_energy_eV_per_atom": -0.421, "energy_above_hull_meV_per_atom": 122, "cohesive_energy_eV_per_atom": 5.04, "band_gap_eV": 0.0, "states_at_fermi_level_per_eV_per_atom": 0.68, "unenhanced_sommerfeld_coefficient_mJ_per_K2_per_mol_of_atoms": 1.61, "density_g_per_cm3": 6.77, "volume_Å3_per_atom": 13.34, "magnetic_order": "ferromagnetic", "kind_of_order_is_decided_in_this_method": false, "net_moment_μB_per_formula_unit": 5.56, "dimensions_of_bonding": 3, "is_polar": false, "nearest_neighbours_Å": {"Co–Si": 2.35, "Y–Si": 2.81}, "neighbours": {"Y": "6 Si (2 at 2.81 and 4 at 2.87 Å) and 12 Co (4 at 3.08 and 8 at 3.16 Å)", "Co": "3 Si (1 at 2.35 and 2 at 2.38 Å), 6 Co (1 at 2.45, 4 at 2.56 and 1 at 2.60 Å) and 3 Y (1 at 3.08 and 2 at 3.16 Å)", "Si": "6 Co (2 at 2.35 and 4 at 2.38 Å) and 3 Y (1 at 2.81 and 2 at 2.87 Å)"}, "shortest_distances_of_other_pairs_Å": {"Y–Y": 3.77, "Si–Si": 3.77}, "lowest_mixture_of_other_formulas": [{"formula": "YCo2Si2", "space_group": "I4/mmm", "share_of_atoms": 0.714, "formation_energy_eV_per_atom": -0.76, "structure_is_from": "the Materials Project"}, {"formula": "Co", "share_of_atoms": 0.286}], "energy_above_that_mixture_meV_per_atom": 122}, "structure": {"cell": {"a": 7.037, "c": 3.773}, "sites": [["Y", "2a", 0, 0, 0], ["Co", "8i", 0.1502, 0.5885, 0], ["Si", "4f", 0.2824, 0.2824, 0]], "relaxed_in": "r²SCAN", "before_relaxation": {"source": "a calculated one from the Alexandria database", "space_group": "P4_2/mnm", "cell": {"a": 7.15, "c": 3.605}, "sites": [["Y", "2a", 0, 0, 0], ["Co", "8i", 0.1527, 0.5798, 0], ["Si", "4f", 0.2753, 0.2753, 0]]}}, "notes_on_the_results": {"notes": ["The magnetic order is undecided, since the lowest states are too close to rank with confidence."]}, "run_times": {"relaxation_and_ground_state": ["The learned potential PET-OMat, first guess at the structure, which DFT may not use (14 atoms): 8 s on 4 vCPUs (Intel Xeon).", "r²SCAN single point, 5 runs: from 12 s (14 atoms, 224 k-points, light settings) to 45 s (28 atoms, 32 k-points, spin-polarised) on 4 vCPUs (AMD EPYC), summing to 2.0 min.", "r²SCAN single point, 21 runs (spin-polarised): from 7 s (14 atoms, 224 k-points, light settings) to 52 s (28 atoms, 256 k-points) on 16 vCPUs (AMD EPYC), summing to 9.7 min.", "r²SCAN relaxation, 8 runs: from 12 s (14 atoms, 192 k-points, 6 steps) to 1.7 min (28 atoms, 108 k-points, spin-polarised, 9 steps) on 16 vCPUs (AMD EPYC), summing to 6.6 min.", "r²SCAN single point (14 atoms, 224 k-points, spin-polarised, light settings): 3.7 min on 16 vCPUs (AMD EPYC).", "r²SCAN single point with band energies (14 atoms, 512 k-points, bands at 138 k-points, spin-polarised): 31 s on 16 vCPUs (AMD EPYC).", "Together these used 5.6 vCPU-hours."]}}